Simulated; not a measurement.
{"formula": "Pd6GaSe2", "space_group": "I4mm", "property": "optical response and colour of a metal", "method": {"name": "r²SCAN", "program": "dft", "known_error": "In our tests on 21 metals, its reflectance near 633 nm missed the measured one by 4 percentage points in the median, but by 19 to 28 in copper, TiN and AuAl₂, and in an earlier test by 38 in VN."}, "notes": ["The spectrum is that of independent particles, without local fields or spin–orbit coupling. The free electrons' damping isn't calculated, but taken as 0.1 eV. The transitions between bands are smeared by 0.1 eV, and their lifetimes, which would smooth peaks and dips, are left out.", "A reflectance is a flat surface's at normal incidence, and the colour is that of its mirror reflection in daylight. They and ε are means over polarisations. The film is free-standing and has that mean ε, and the sunlight is AM1.5G. The sphere is far smaller than the wavelength, and a value for a range is a mean over photon energy. The dip is the lowest clear local minimum from 390 to 750 nm, and its place is only rough.", "The lowest plasmon is taken as the first energy at which ε₁ rises through zero with an ε₂ under 2, or under 5 if that zero is sharp."], "structure": {"cell": {"a": 3.934, "c": 19.822}, "sites": [["Pd", "2a", 0, 0, 0], ["Pd", "2a", 0, 0, 0.2945], ["Pd", "4b", 0, 0.5, 0.0959], ["Pd", "4b", 0, 0.5, 0.4038], ["Ga", "2a", 0, 0, 0.4978], ["Se", "2a", 0, 0, 0.1723], ["Se", "2a", 0, 0, 0.8176]], "relaxed_in": "r²SCAN", "starting_structure": "a calculated one, made by putting other elements into a structure from the Materials Project or the Crystallography Open Database and relaxing it with the learned potential PET-OMat"}, "values": {"unscreened_plasma_energy_of_free_electrons_eV": 2.86, "least_unscreened_plasma_energy_over_polarisations_eV": 1.95, "polarisation_of_plasmon_and_onset": "across c", "lowest_plasmon_eV": null, "interband_onset_eV": null, "reflectance_percent": {"450 nm": 61, "550 nm": 64, "633 nm": 65, "650 nm": 65}, "permittivity_at_633_nm": {"ε1": -8.9, "ε2": 24}, "dip_in_reflectance": {"wavelength_nm": 500, "reflectance_percent": 58}, "interband_ε2": {"0.5 eV": 51, "0.75 eV": 37, "1 eV": 44, "1.25 eV": 38, "1.5 eV": 38, "2 eV": 23, "3 eV": 8.1, "5 eV": 4.8}, "plasmonic_quality_−ε1/ε2_at_633_nm": 0.38, "colour_CIELAB": {"L*": 83, "a*": 2, "b*": 2, "C*": 3}, "sunlight_absorbed_by_an_opaque_piece_percent": 37, "daylight_through_a_10_nm_film_percent": 23, "width_of_hyperbolic_range_eV": 0.0, "absorption_of_a_small_sphere_in_water_um2_per_um3": {"400 to 700 nm": 18, "700 to 1350 nm": 3.6}, "mean_interband_ε2_from_800_to_2500_nm": 42}, "ground_state": {"method": "r²SCAN", "program": "dft", "energy_above_hull_meV_per_atom": 35, "magnetic_order": "none"}, "notes_on_the_results": {"notes": ["The free electrons' plasma energy is 2.86 eV (3.2 across c and 2.0 along c). The plasmon is given for light polarised across c, where the crystal conducts best. That polarisation's ε₁ first rises through zero at 0.72 eV, but with an ε₂ of 39 that is too damped to count as a plasmon. That polarisation has no plasmon up to 24 eV.", "For light polarised across c, the ε₂ of the transitions between bands is already over 1 at 0.3 eV, the lowest energy that is looked at, so no onset is given.", "The absorption of a small sphere of it in water has no strong, clear peak between 0.5 and 5 eV, but rises to 62 μm² per μm³ by 5 eV. The sphere's plasmon needs ε₁ near −3.5 and a small ε₂.", "From 4.12 eV to 4.80 eV, ε₁ is negative for one polarisation and positive for another, and that is the widest of several such stretches. But to count as hyperbolic it has to be larger in size than ε₂ in both, and no such range is 0.05 eV wide. Within that stretch it comes nearest at 4.26 eV, where ε is −0.57 + 4.9i across c and 0.55 + 4.4i along c."]}, "run_times": {"this_property": ["r²SCAN single point with independent-particle optics (9 atoms, 512 k-points, 155 bands, k·p interpolation between the k-points): 2.7 min on 4 vCPUs (AMD EPYC)."]}}